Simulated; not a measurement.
{"material": "amorphous C₆₉H₃₁ at 1.960 g/cm³", "family": "covalent amorphous films", "design": {"base": "C", "second": "H", "second_percent": 31, "third": null, "third_percent": 0, "fourth": null, "fourth_percent": 0, "packing": 71}, "nominal_atomic_percent": {"C": 69.0, "H": 31.0}, "method": "One cell of this glass, which learned potentials quenched from the melt and DFT then relaxed. One cell's values scatter about the glass's. Springs hindered gas molecules from forming while it was hot, and where there is Si they also hinder any O from bonding to C or H. The density is an input. So fast a quench leaves far more dangling bonds than a real film has, and the composition may really crystallise or unmix. VASP then calculated the cells in r²SCAN+rVV10 at one k-point, without spin. A cell counts as relaxed if no force is over 0.15 eV/Å. A learned potential proposes how the ions follow a strain or a field, and directions in which it slides are pinned. That can leave one cell's modulus a fifth too high. The moduli are Voigt's averages, an upper bound. Neighbours are counted within 0.4 Å of the sum of their covalent radii but not across four-membered rings, and their means are over the atoms other than hydrogen. The mean bond length averages each kind of bond's median, and leaves out bonds to hydrogen. The formation energy is from the elements' crystals and molecules, whose runs had their own cutoff and k-meshes, with no correction. The electrons' responses are plain r²SCAN's. The spectrum is of independent electrons on a finer mesh, with the empty bands raised by HSE06's shift. The index is at 633 nm, from ε∞ in a finite field, with that spectrum's dispersion. A defect's absorption can pull a cell's index below √ε∞.", "check_against_measurements": {"summary": "Against measurements on deposited films, at their measured densities, this method's mean error, and its root-mean-square error in a change, were: Young's modulus 15% high and 31% (9 cases, and 4 with no value); index 31% high and 76% (10 cases, and 7 with no value); dielectric constant κ 4% low and 23% (13 cases, and 1 with no value). Over amorphous materials of all sorts, they were 1% high and 2% for 50 bond lengths, and 1% high and 13% for 53 coordination numbers. The index did no better than predicting no change. No formation energy or thermal conductivity was compared.", "properties": {"Young's modulus": {"bar": "missed, with an error in a change of 31%, against a bar of 22% and 143% for predicting no change", "least_change_taken_as_resolved": "37%"}, "dielectric constant κ": {"bar": "missed, with an error in a change of 23%, against a bar of 15% and 40% for predicting no change", "least_change_taken_as_resolved": "27%"}, "mean bond length": {"bar": "missed, with an error in a change of 2.7% among films, against a bar of 2% and 22% for predicting no change", "least_change_taken_as_resolved": "4%"}, "mean coordination number": {"bar": "missed, with an error in a change of 13% (15% among films), against a bar of 10% and 69% for predicting no change", "least_change_taken_as_resolved": "17%"}}, "failed": {"refractive index": "an error in a change of 76%, against a bar of 3.5% and 18% for predicting no change"}}, "atoms_in_the_cell": {"C": 89, "H": 40}, "density_g_per_cm3": 1.96, "youngs_modulus_gpa": 173.581, "mean_coordination": 3.236, "mean_bond_length_angstrom": 1.452, "formation_energy_ev_per_atom": 0.241, "pressure_gpa": 1.955, "bulk_modulus_gpa": 123.772, "shear_modulus_gpa": 68.541, "hse06_gap_between_levels_at_gamma_ev": 0.28, "failures": ["It gave no response to a field. Its gap in r²SCAN is under 0.25 eV, which is too narrow for a finite field."], "structure_from_the_learned_potential": {"cubic_cell_side_angstrom": 9.795, "positions_angstrom": {"C": [[1.31, 8.261, 7.767], [4.465, 2.329, 8.71], [5.903, 7.335, 3.241], [3.663, 1.56, 7.823], [5.969, 9.476, 5.34], [0.142, 7.905, 6.98], [5.264, 3.41, 8.275], [7.162, 5.284, 7.083], [5.222, 8.467, 7.716], [9.323, 8.352, 1.183], [9.233, 4.572, 4.434], [0.527, 4.988, 5.186], [2.039, 7.121, 4.212], [8.411, 5.354, 9.156], [3.113, 8.128, 9.472], [3.415, 2.866, 2.283], [0.817, 4.881, 0.036], [0.623, 9.664, 5.277], [6.154, 4.64, 6.339], [0.401, 2.251, 4.519], [4.336, 8.878, 1.897], [3.363, 0.727, 4.423], [0.689, 6.519, 9.49], [9.701, 8.503, 5.736], [9.242, 3.122, 6.806], [1.75, 0.222, 6.038], [5.619, 9.746, 3.847], [1.793, 4.388, 1.063], [2.055, 9.418, 7.264], [1.419, 4.071, 5.845], [3.755, 7.706, 1.065], [8.115, 5.47, 4.194], [1.139, 6.59, 2.054], [2.82, 1.125, 5.574], [5.221, 3.761, 6.88], [9.188, 3.212, 3.977], [6.129, 6.071, 2.65], [8.49, 2.157, 7.626], [3.788, 0.433, 1.722], [6.15, 4.212, 9.073], [9.439, 7.759, 3.441], [9.245, 6.315, 8.643], [9.039, 6.887, 7.391], [7.994, 0.976, 7.301], [5.583, 5.706, 1.363], [2.942, 0.32, 8.122], [9.175, 0.423, 3.096], [2.415, 3.062, 1.244], [0.355, 7.172, 1.019], [3.526, 2.016, 6.496], [4.708, 6.578, 0.654], [8.235, 2.833, 3.094], [7.229, 4.935, 8.469], [3.062, 4.364, 5.882], [8.055, 6.292, 6.55], [0.672, 2.747, 5.967], [7.253, 3.791, 2.68], [4.274, 7.728, 8.5], [0.077, 0.761, 4.273], [4.839, 6.623, 9.085], [6.796, 0.535, 8.056], [4.019, 3.297, 6.199], [3.617, 5.672, 5.347], [8.541, 8.97, 0.029], [4.057, 1.556, 2.51], [7.15, 5.132, 3.236], [6.592, 3.501, 1.493], [8.952, 7.733, 4.824], [2.887, 5.138, 3.074], [1.973, 5.373, 2.015], [2.929, 9.591, 9.403], [2.121, 1.892, 0.516], [0.999, 1.862, 9.355], [5.229, 8.572, 2.934], [8.435, 1.518, 2.362], [6.01, 4.471, 0.727], [1.725, 7.541, 8.891], [4.643, 1.158, 3.823], [9.136, 4.663, 0.46], [1.034, 7.235, 3.279], [6.47, 8.901, 8.382], [5.042, 8.622, 6.215], [9.249, 8.894, 2.515], [2.93, 6.073, 4.121], [7.227, 8.327, 9.363], [2.87, 0.689, 0.672], [2.142, 4.583, 7.045], [3.648, 3.948, 3.119], [8.2, 6.617, 5.162]], "H": [[9.544, 3.945, 7.451], [2.983, 7.317, 1.721], [2.3, 3.881, 7.848], [6.987, 7.371, 9.793], [5.096, 1.972, 4.382], [6.784, 1.076, 9.007], [8.875, 3.615, 0.53], [8.963, 1.748, 1.429], [1.214, 2.04, 6.56], [6.141, 4.807, 5.28], [2.033, 7.677, 5.134], [3.516, 6.438, 6.114], [6.565, 0.319, 3.444], [6.8, 2.56, 1.004], [0.933, 4.395, 8.88], [8.33, 0.209, 0.292], [2.856, 9.724, 3.893], [0.17, 2.442, 9.727], [1.253, 2.294, 8.392], [8.96, 5.082, 1.45], [6.465, 7.439, 4.157], [4.412, 3.858, 3.874], [8.479, 3.563, 6.171], [6.967, 9.045, 5.381], [7.481, 1.096, 2.044], [1.343, 2.441, 3.98], [8.094, 2.595, 8.536], [4.58, 2.016, 9.734], [4.67, 5.562, 5.138], [0.658, 0.851, 9.172], [3.993, 8.834, 6.031], [9.17, 9.049, 8.933], [8.853, 6.969, 2.96], [8.276, 0.48, 6.388], [6.067, 0.681, 5.75], [5.938, 0.958, 7.542], [1.992, 5.612, 7.348], [5.154, 7.59, 5.861], [0.61, 6.012, 5.475], [5.608, 6.118, 8.557]]}}, "structure_relaxed_by_dft": {"cubic_cell_side_angstrom": 9.795, "positions_angstrom": {"C": [[1.284, 8.281, 7.787], [4.401, 2.404, 8.758], [5.902, 7.334, 3.243], [3.66, 1.592, 7.873], [5.957, 9.483, 5.324], [0.126, 7.929, 6.992], [5.255, 3.442, 8.284], [7.162, 5.282, 7.089], [5.209, 8.448, 7.67], [9.287, 8.339, 1.174], [9.263, 4.584, 4.436], [0.533, 5.01, 5.209], [2.037, 7.077, 4.23], [8.404, 5.352, 9.167], [3.094, 8.119, 9.449], [3.421, 2.868, 2.275], [0.811, 4.89, 0.038], [0.622, 9.687, 5.286], [6.138, 4.675, 6.352], [0.45, 2.26, 4.493], [4.348, 8.881, 1.884], [3.398, 0.744, 4.45], [0.677, 6.508, 9.495], [9.703, 8.512, 5.741], [9.252, 3.098, 6.782], [1.768, 0.225, 6.059], [5.633, 9.759, 3.826], [1.798, 4.388, 1.056], [2.062, 9.42, 7.274], [1.481, 4.082, 5.838], [3.753, 7.712, 1.064], [8.131, 5.47, 4.194], [1.147, 6.586, 2.053], [2.84, 1.132, 5.601], [5.206, 3.783, 6.9], [9.224, 3.22, 3.961], [6.128, 6.067, 2.669], [8.501, 2.119, 7.598], [3.796, 0.453, 1.717], [6.15, 4.212, 9.085], [9.458, 7.769, 3.445], [9.235, 6.309, 8.645], [9.023, 6.899, 7.399], [7.953, 0.967, 7.242], [5.577, 5.692, 1.38], [2.937, 0.341, 8.159], [9.16, 0.415, 3.095], [2.39, 3.055, 1.256], [0.324, 7.171, 1.019], [3.551, 2.015, 6.521], [4.738, 6.596, 0.662], [8.248, 2.831, 3.111], [7.228, 4.926, 8.479], [3.046, 4.35, 5.848], [8.058, 6.295, 6.55], [0.708, 2.759, 5.953], [7.257, 3.786, 2.696], [4.263, 7.709, 8.481], [0.094, 0.765, 4.287], [4.877, 6.646, 9.094], [6.77, 0.505, 8.019], [4.028, 3.284, 6.195], [3.645, 5.661, 5.329], [8.519, 8.968, 0.019], [4.074, 1.574, 2.496], [7.156, 5.13, 3.248], [6.602, 3.491, 1.513], [8.963, 7.738, 4.829], [2.931, 5.153, 3.047], [2.003, 5.391, 1.995], [2.907, 9.587, 9.415], [2.075, 1.869, 0.548], [0.945, 1.849, 9.38], [5.232, 8.58, 2.915], [8.42, 1.523, 2.374], [6.003, 4.463, 0.751], [1.713, 7.537, 8.893], [4.668, 1.178, 3.814], [9.132, 4.66, 0.475], [1.038, 7.206, 3.286], [6.465, 8.854, 8.333], [5.017, 8.622, 6.178], [9.228, 8.906, 2.522], [2.977, 6.086, 4.104], [7.227, 8.296, 9.332], [2.845, 0.687, 0.699], [2.188, 4.587, 7.073], [3.674, 3.961, 3.098], [8.211, 6.621, 5.164]], "H": [[9.534, 3.922, 7.437], [2.981, 7.323, 1.715], [2.34, 3.883, 7.881], [7.031, 7.311, 9.72], [5.146, 1.998, 4.353], [6.784, 1.02, 8.989], [8.873, 3.608, 0.54], [8.946, 1.748, 1.436], [1.249, 2.055, 6.553], [6.124, 4.865, 5.293], [2.002, 7.613, 5.168], [3.572, 6.421, 6.109], [6.594, 0.316, 3.439], [6.777, 2.54, 1.027], [0.923, 4.402, 8.877], [8.286, 0.204, 0.298], [2.913, 9.718, 3.927], [0.093, 2.37, 0.004], [1.178, 2.351, 8.444], [8.965, 5.087, 1.468], [6.462, 7.45, 4.165], [4.447, 3.866, 3.849], [8.487, 3.526, 6.14], [6.954, 9.042, 5.386], [7.455, 1.117, 2.061], [1.392, 2.433, 3.949], [8.152, 2.531, 8.543], [4.473, 2.174, 0.014], [4.689, 5.518, 5.119], [0.634, 0.839, 9.138], [3.964, 8.79, 5.959], [9.163, 9.083, 8.934], [8.842, 6.988, 2.974], [8.195, 0.499, 6.299], [6.054, 0.689, 5.738], [5.894, 0.925, 7.534], [2.06, 5.623, 7.374], [5.183, 7.588, 5.828], [0.562, 6.023, 5.556], [5.607, 6.106, 8.542]]}}, "run_times": ["melt and quenches on learned NEPs in LAMMPS, and an anneal on PET-MAD-S 1.6, 6 runs (129 atoms): 4,487 to 7,180 s each on 4 vCPUs (AMD EPYC, Intel Xeon).", "r²SCAN+rVV10 relaxation in VASP, 6 runs (129 atoms): 248 to 2,047 s each on 16 vCPUs (AMD EPYC, Intel Xeon).", "a step, with no result, 4 runs: 52 to 72 s each on 16 vCPUs (AMD EPYC, Intel Xeon).", "r²SCAN+rVV10 elastic constants in VASP, 6 runs (129 atoms): 552 to 1,976 s each on 16 vCPUs (AMD EPYC, Intel Xeon).", "HSE06 levels in VASP, 4 runs (129 atoms): 66 to 571 s each on 16 vCPUs (AMD EPYC, Intel Xeon).", "r²SCAN optical spectrum in VASP, 4 runs (129 atoms): 319 to 388 s each on 16 vCPUs (AMD EPYC, Intel Xeon)."]}